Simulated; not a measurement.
{"formula": "Bi3Al5O12", "space_group": "Ia-3d", "property": "band gap under pressure", "method": {"name": "r²SCAN, from cells of slightly less and more volume with the shape and atoms relaxed, at 0 K", "program": "dft", "known_error": "In our tests of r²SCAN on nine mostly stiff crystals without moments, the gap's dE/d ln V was on average 1.0 eV from the measured one and its dE/dP 7 meV per GPa, though a soft crystal's error per GPa can be many times that."}, "notes": ["The slopes leave out spin–orbit coupling, which can change them.", "The remaining notes are on the crystal's structure and ground state.", "With spin–orbit coupling a gap in r²SCAN is usually too narrow, so it needn't be nearer the real one than the gap without."], "caution": "Some of these results are doubtful; see the notes after them.", "values": {"gap_slope_with_pressure_meV_per_GPa": null, "gap_slope_with_log_volume_eV": null, "least_direct_gap_slope_with_log_volume_eV": -2.06, "hydrostatic_bulk_modulus_GPa": 175}, "structure": {"cell": {"a": 12.269}, "sites": [["Bi", "24c", 0.125, 0, 0.25], ["Al", "16a", 0, 0, 0], ["Al", "24d", 0.375, 0, 0.25], ["O", "96h", 0.0343, 0.0464, 0.6468]], "relaxed_in": "r²SCAN", "starting_structure": "a calculated one from the Alexandria database"}, "ground_state": {"method": "r²SCAN", "program": "dft", "energy_above_hull_meV_per_atom": 59, "band_gap_eV": 3.65, "band_gap_with_spin_orbit_eV": 3.12, "magnetic_order": "none"}, "notes_on_the_results": {"notes": ["With 2% less and more volume (steps of 0.02 in ln V), and the shape and atoms relaxed, the pressure changes by +3.66 and −3.34 GPa, which is a bulk modulus of 175 GPa.", "The r²SCAN gap changes by +52 meV when squeezed and by −60 meV when stretched. Those make no single slope. The squeezed side alone gives a dE/d ln V of −2.60 eV and the stretched side −3.01, and neither counts as a result.", "The least direct gap changes by +39 meV when squeezed and by −44 meV when stretched, so its dE/d ln V is −2.06 eV and its dE/dP is 11.8 meV per GPa.", "The remaining notes are on the crystal's structure and ground state.", "The ground state's band edges weren't searched for again with spin–orbit coupling, so its gap with that may be too wide.", "Without spin–orbit coupling, a wide gap in r²SCAN of an oxide of Bi is typically within about 10% of the measured edge of absorption."]}, "run_times": {"this_property": ["r²SCAN relaxation in a fixed cell, 3 runs (80 atoms, 4×4×4 k-mesh): from 24 s (2 steps) to 36 s (4 steps) on 16 vCPUs (AMD EPYC), summing to 95 s.", "r²SCAN single point with band energies, 3 runs (80 atoms, 3×3×3 k-mesh, bands at 16 k-points): 20 to 22 s each on 16 vCPUs (AMD EPYC), summing to 63 s.", "Together these used 42 vCPU-minutes."]}}